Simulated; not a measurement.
{"film": "amorphous In–Ga–Zn oxide (In:Ga:Zn = 1:3:6)", "defect": "one H in an oxygen vacancy", "method": "Plane-wave PAW DFT in VASP 6.6.1, with the potentials In_d, Ga_d_GW, Zn, O and H, at 450 eV, in a periodic amorphous cell of about 72 metal atoms, made self-consistent at the one k-point (¼, ¼, ¼). Each run begins with a rough one in PBEsol, which in a charged cell gives a BRMIX warning, as it starts from neutral atoms. Every run is a single point at a structure that r²SCAN relaxed in our DFT code, in a cell that a learned potential had quenched. A defect's structure is a minimum from a search about one site. It needn't be the lowest there, nor its charge the stable one. The cell has one defect for about 100 O, and a uniform background cancels any charge. Its O are matched to the perfect film's by the least movement, which also names any vacant site, and a distance from the defect is from the nearest of that site and its H. r²SCAN and LAK are meta-GGAs, and HSE06 is a screened hybrid. A shift is a core electron's binding energy, as XPS sees it, less its element's mean in the perfect cell. An initial-state shift has no hole, and is that of the depth of r²SCAN's 1s level, for the metals too. A shift with the hole comes from the cost in total energy of taking an electron from one atom's O 1s, In 3d, Ga 2p or Zn 2p shell and out of the cell, while the valence electrons relax, without spin, and the atoms and the other core electrons are held. That cost less the 1s level's depth is set against its mean over eight O, or two atoms of that metal, drawn at random from the perfect cell, and the difference is added to the initial-state shift. A defect's cell is aligned with the perfect one on the levels of the half of the atoms that lie furthest from the defect. The atoms described are any hydroxyl's O, the nearest metal to any H on metal and, where electrons are trapped, the nearby metal or pair of metals whose spheres gain most s electrons in r²SCAN. Beside an H, those must also match the metals that hold the electrons in our DFT code. If that leaves no O or no metal, the most changed one is added, which is that within 4 Å whose 1s level the defect moves most, up or down. In, Ga and Zn count as bonded to O within 2.65, 2.35 and 2.5 Å, and to H within 2.45, 2.2 and 2.25, and H to O within 1.3.", "film's_making": "The film is modelled by 8 cubic, periodic and stoichiometric cells of 154 atoms, with no surface and no hydrogen of their own. A learned potential cooled each from a melt, at 10 K/ps from 1,900 to 700 K, at no pressure. r²SCAN relaxed the cells to zero pressure, though a cube keeps a shear stress of about 1 GPa, and aged them: it put a vacancy (neutral, and +2) or a proton at each O, or a hydride beside each metal atom, relaxed, undid that and relaxed again, and kept any form that was over 0.04 eV lower with no O–O or metal–metal bond. A wider search can still find lower ones. A sputtered or ALD film isn't made so, and its structure may differ.", "known_errors": "An initial-state shift can have the wrong sign beside a defect: in our first 450 or so defects, r²SCAN's hole added 0.4 to 1.0 eV at a hydroxyl, and took 0.3 to 1.0 eV from a metal with trapped electrons, 0.2 ± 0.1 from a hydride's metal and 0.1 ± 0.2 from an O beside a vacancy. Beside a charged defect that was alone, with no free carriers, the shifts would be roughly 0.2 eV higher for each positive charge and lower for each negative one, which can be 100% of them, and that isn't added. The few drawn atoms leave the zero of the shifts with a hole unsure by about 0.04 eV, or 8% of a shift of 0.5 eV. In five defects' cells, a cutoff of 600 eV or four k-points moved r²SCAN's shifts by at most 0.01 eV, or 2% of their mean size. Between gases, such shifts were within about 5% of those of PySCF with all electrons, though each metal had only two or three gases. No larger cell was tried, and no second code has repeated a film.", "lab_check": "Against hydroxyls' measured O 1s shifts in eight crystalline hydroxides and oxyhydroxides, r²SCAN's were 14% (0.16 eV) off on average, mostly too small, which passes our bar of 25%. LAK's and HSE06's were 12% off. In amorphous InGaZnO₄, ZnGa₂O₄ and ZnAl₂O₄, seven separations of O 1s from a metal's line, less the same in that metal's own oxide, were 92% (0.23 eV) off in r²SCAN, which misses that bar, though the sources themselves scatter by 0.1 to 0.3 eV. The shifts of metal–metal bonds in GaSe and InSe had the right sign and were 33% too small, but are too few for a test. No shift at a vacancy or a hydride was checked.", "series": "XPS shifts: single H atoms in oxygen vacancies in amorphous In–Ga–Zn oxide (In:Ga:Zn = 1:3:6)", "cell": {"name": "cell 1, site 138", "atoms_with_no_defect": "In7 Ga21 Zn42 O84", "side_Å": 12.53, "film's_density_g/cm³": 5.44}, "charge": "−1", "hydrogen_is": "H on metal", "metals_about_the_vacant_site_in_the_perfect_film": "Ga2Zn2", "atoms_within_4_Å_of_the_defect_or_described_below,_by_their_numbers_in_this_cell,_xyz_in_Å": "the vacant site: 3.98 0.61 -0.35; H 153: 0.00 0.00 0.00; Ga 15: 3.26 0.46 -1.37; Zn 69: 0.05 0.80 -1.48; O 108: 2.39 0.21 0.33; Zn 29: 5.28 1.64 -1.09; Ga 25: 0.84 0.86 1.46; Zn 42: 3.61 1.28 1.55; Zn 63: -1.95 -0.03 1.08; O 84: -0.86 1.69 1.57; Zn 50: 1.94 -1.69 -0.11; O 146: 5.28 2.22 1.20; O 86: 3.10 -1.44 -1.67; O 147: -1.01 -0.50 -2.44; O 130: -1.44 -1.93 1.42; O 134: 0.66 -0.45 2.75; O 145: -0.56 2.59 -1.34; O 114: 6.16 -1.43 0.28; O 123: 0.50 -2.96 -0.59; O 126: 1.81 0.72 -2.58; O 133: 4.11 -0.17 2.82; Zn 39: -0.45 -2.35 -2.24; O 139: -3.31 0.44 -0.16; O 101: 5.38 3.58 -1.07; Zn 66: -0.85 3.28 0.42; Zn 54: 0.25 -3.08 1.49; O 148: -5.38 1.36 -1.53; O 74: 2.02 2.18 2.03; In 3: 5.88 -1.10 2.27; Ga 13: 4.75 4.08 0.76; In 1: 4.66 -2.73 -1.87; O 149: 6.16 -1.48 -2.61; Zn 58: -1.03 -1.40 3.36; O 79: 2.24 -2.59 1.61; O 105: 3.06 4.29 -0.07; Zn 53: 3.66 4.14 -1.99; O 143: -2.36 0.10 3.17", "about_this_form": ["Its H is bonded as at charge +1, and metals nearby trap the two further electrons. Except in Ga-rich films with no In, such forms nearly always lie over their site's form at +1 in HSE06, even with the Fermi level at the conduction edge.", "The film doesn't go back once this defect is undone, so its changes include a lasting rearrangement."], "atoms": [{"line": "O 1s of atom 123", "is": "the most changed O within 4 Å", "neighbours_(and_how_many_O_each_metal_has)": "Zn at 1.90 Å (4 O), Zn at 1.97 Å (4 O), Zn at 2.00 Å (4 O), Zn at 2.09 Å (5 O)", "from_the_defect_Å": 3.06, "in_the_perfect_film": "Zn at 1.86 Å (4 O), Zn at 1.90 Å (5 O), Zn at 1.92 Å (4 O)", "moved_from_there_Å": 0.43, "initial-state_shift_in_r²SCAN_eV": -0.06, "of_which_the_change_from_the_perfect_film_eV": 0.8, "shift_with_the_hole_eV": {"r²SCAN": -0.18, "LAK": -0.19, "HSE06": -0.22}}, {"line": "Zn 2p of atom 69", "is": "the nearest metal to an H on metal", "neighbours": "O at 1.90, 1.93 and 2.08 Å; H at 1.68 Å; nearest metal Ga at 3.05 Å", "from_the_defect_Å": 1.68, "in_the_perfect_film": "O at 1.86, 1.90, 2.06 and 2.11 Å; nearest metal Ga at 2.77 Å", "moved_from_there_Å": 0.2, "initial-state_shift_in_r²SCAN_eV": 0.02, "of_which_the_change_from_the_perfect_film_eV": 0.34, "shift_with_the_hole_eV": {"r²SCAN": -0.31, "LAK": -0.38, "HSE06": -0.36}}, {"line": "Zn 2p of atom 29", "is": "a metal with a share of the trapped electrons", "neighbours": "O at 1.94, 1.94 and 2.37 Å; nearest metal Ga at 2.36 Å", "from_the_defect_Å": 1.82, "in_the_perfect_film": "O at 1.86, 1.90, 1.92 and 2.28 Å; nearest metal Zn at 2.91 Å", "moved_from_there_Å": 0.25, "s_electrons_gained_in_r²SCAN": 0.08, "initial-state_shift_in_r²SCAN_eV": 0.92, "of_which_the_change_from_the_perfect_film_eV": 0.56, "shift_with_the_hole_eV": {"r²SCAN": 0.38, "LAK": 0.32, "HSE06": 0.33}}], "other_atoms_within_4_Å": {"columns": "the atom (and its neighbours), its distance from the defect in Å, its initial-state shift in r²SCAN, and the change in that from the perfect film, in eV", "rows": ["Ga 15 (3 O, was 4 O) 1.26 0.11 0.28", "O 108 (Ga2Zn2) 1.78 -0.07 -0.56", "Ga 25 (4 O and 1 H, was 4 O) 1.90 -0.34 -0.05", "Zn 42 (4 O) 2.05 0.07 0.10", "Zn 63 (4 O and 1 H, was 4 O) 2.22 -0.05 -0.02", "O 84 (GaZn3) 2.46 -0.20 -0.37", "Zn 50 (4 O, was 5 O) 2.58 0.08 0.43", "O 146 (Ga2Zn2) 2.59 0.66 0.10", "O 86 (InGaZn2, was InGaZn) 2.59 0.18 0.40", "O 147 (GaZn2) 2.69 -0.47 0.01", "O 130 (InZn3) 2.79 -0.42 -0.20", "O 134 (GaZn2, was GaZn3) 2.86 -0.83 -0.34", "O 145 (Zn3) 2.97 -0.76 -0.07", "O 114 (In2Zn) 3.04 0.34 0.10", "O 126 (GaZn3) 3.11 0.23 0.24", "O 133 (InZn3) 3.27 0.55 -0.17", "Zn 39 (4 O) 3.28 -0.61 0.24", "O 139 (InGaZn) 3.34 -0.23 -0.04", "O 101 (GaZn3) 3.36 -0.11 -0.14", "Zn 66 (4 O) 3.42 -0.12 -0.04", "Zn 54 (5 O, was 4 O) 3.43 0.01 -0.30", "O 148 (InGaZn2) 3.46 0.24 -0.08", "O 74 (GaZn2) 3.47 -0.84 -0.58", "In 3 (4 O) 3.65 0.44 -0.01", "Ga 13 (5 O) 3.73 0.25 -0.01", "In 1 (5 O) 3.73 0.15 0.10", "O 149 (In2Zn2) 3.77 -0.27 -0.04", "Zn 58 (4 O, was 5 O) 3.78 -0.20 -0.10", "O 79 (Zn4) 3.78 -0.03 -0.19", "O 105 (Ga2Zn) 3.81 -0.04 -0.09", "Zn 53 (5 O) 3.91 -0.13 -0.08", "O 143 (GaZn3) 3.95 -0.17 -0.16"]}, "initial-state_shifts_in_r²SCAN_of_the_cell's_83_O": {"mean_change_from_the_perfect_film_of_the_20_within_4_Å_eV": -0.07, "greatest_eV": {"here": 0.97, "at_the_same_sites_in_the_perfect_film": 0.93}, "number_over_+0.8_eV": {"here": 1, "at_the_same_sites_in_the_perfect_film": 2}}, "rough_addition_to_the_shifts_beside_the_defect_if_it_were_alone,_with_no_background_or_free_carriers,_as_a_point_charge_in_the_film's_calculated_static_permittivity_eV": -0.23, "mean_seconds_for_one_hole_on_16_vCPUs,_with_the_last_two_starting_from_r²SCAN's_orbitals": {"the start in PBEsol": 208, "r²SCAN": 263, "LAK": 348, "HSE06": 2139}, "run_times": ["r²SCAN ground state, with core levels and field gradients, in VASP, 2 runs (154 atoms): 414 to 487 s each on 16 vCPUs (Intel Xeon).", "single points with a core hole in r²SCAN, then LAK, then HSE06, in VASP, 3 runs (154 atoms): 1,943 to 4,137 s each on 16 vCPUs (AMD EPYC, Intel Xeon).", "LAK ground state, with core levels and field gradients, in VASP (154 atoms): 764 s on 16 vCPUs (Intel Xeon).", "HSE06 ground state, with core levels and field gradients, in VASP (154 atoms): 2,134 s on 16 vCPUs (Intel Xeon)."]}